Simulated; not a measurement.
{"material": "amorphous Ta₀.₆Si₀.₄O₂.₃ on GaN", "family": "amorphous insulators on GaN and silicon carbide", "design": {"channel": "GaN", "host": "Ta", "guest": "Si", "share": 0.4, "nitrogen": 0}, "what": "one periodic stack of amorphous Ta₀.₆Si₀.₄O₂.₃ and GaN(0001), with two interfaces", "formula": "Ga120Ta20H18N120O85Si13", "method": "Quenched from the melt with the learned potential PET-MAD, and partly relaxed in r²SCAN with the channel's inner planes held. The barriers use this stack's line-up, HSE06 edges for the channel, and dielectric-dependent PBE0 edges for the vibrating glass. The channel is two mirrored halves, whose backs are capped with hydrogen and face each other across a gap.", "check_against_measurements": {"summary": "Barriers for holes were compared with 18 photoemission values from three groups, mostly of simple oxides on GaN. A change of insulator within one group's values was 0.63 eV off, against 1.03 eV for predicting no change, but among the metal oxides alone it was hardly better than predicting no change. Barriers for electrons failed the same check (1.6 eV off, no better than no change), and oxynitrides, the interface's own dipole and the other properties are unchecked.", "properties": {"barrier for holes": {"bar": "missed, with an error in a change of 0.63 eV, where 0.5 was allowed and predicting no change gives 1.03", "least_change_taken_as_resolved": "0.65 eV"}}, "failed": {"barrier for electrons": "an error in a change of 1.63 eV, against a bar of 0.50 and 1.60 for predicting no change"}}, "known_limit": "Against 12 measured cases on GaN and SiC, ten of this method's conduction edges were within about 0.8 eV, as often high as low. MgO's was about 3 eV too low, and that of an oxide of Al and Ti 1.5 eV too high. So a change in the barrier for electrons between insulators was no better than predicting none.", "caveats": ["By our own rule, a cell is partly crystallised if its cations' strongest Bragg peak is over half a perfect crystal's. Glassy ones have 0.15 to 0.4 of it, and some lie between.", "The hybrid's gaps of these glasses can miss those of real films by about 2 eV either way. Silica's is 9.9 eV against a measured 8.9 (Afanas'ev and Stesmans, 2000), and MgO's barriers on GaN are 2.3 eV for holes and 0.1 for electrons, against a measured 1.2 and 2.8 (Supardan and colleagues, 2019)."], "against_photoemission": "This very pair wasn't compared. In the check's Ta₂O₅ on GaN, the insulator's conduction edge over the channel's valence edge is 0.78 eV above one group's measured value, and the barrier for holes is 0.44 eV above one group's measured value. This design may miss by another amount.", "quench_ps": 13.8, "partly_crystallised": false, "strongest_bragg_peak_of_the_cations": 0.238, "barriers_ev": {"electrons": 2.026, "holes": 1.195}, "r2scan_gap_at_one_k_point_ev": 2.06, "largest_force_left_ev_angstrom": 0.03, "structure_from_learned_potential": {"lattice_angstrom": [[9.567, 5.524, 0.0], [-9.567, 5.524, 0.0], [0.0, 0.0, 47.773]], "sites_fractional": [["Ga", 0.9968, 0.4976, 0.5874], ["Ga", 0.1673, 0.8335, 0.5856], ["Ga", 0.9994, 0.9986, 0.5871], ["Ga", 0.1652, 0.3301, 0.5877], ["Ga", 0.3317, 0.6667, 0.5866], ["Ga", 0.3374, 0.1709, 0.5867], ["Ga", 0.4945, 0.5018, 0.589], ["Ga", 0.6673, 0.8351, 0.5806], ["Ga", 0.5021, 0.0065, 0.5887], ["Ga", 0.6701, 0.3425, 0.5859], ["Ga", 0.8377, 0.6674, 0.5853], ["Ga", 0.8329, 0.1668, 0.5875], ["N", 0.1645, 0.6648, 0.5739], ["N", 0.3357, 0.0016, 0.574], ["N", 0.1671, 0.1636, 0.574], ["N", 0.3289, 0.4984, 0.5735], ["N", 0.5016, 0.8396, 0.5741], ["N", 0.502, 0.3413, 0.5735], ["N", 0.6668, 0.6668, 0.5746], ["N", 0.8348, 0.0019, 0.5731], ["N", 0.6685, 0.1715, 0.5744], ["N", 0.835, 0.5019, 0.572], ["N", 0.0012, 0.8349, 0.5725], ["N", 0.9988, 0.3312, 0.5742], ["Ga", 0.1657, 0.6659, 0.533], ["Ga", 0.3339, 0.0005, 0.5331], ["Ga", 0.167, 0.1664, 0.5331], ["Ga", 0.3325, 0.4991, 0.5331], ["Ga", 0.4986, 0.8345, 0.5324], ["Ga", 0.5003, 0.3347, 0.533], ["Ga", 0.6662, 0.6645, 0.5325], ["Ga", 0.8354, 0.0019, 0.5321], ["Ga", 0.667, 0.1673, 0.5333], ["Ga", 0.8338, 0.4998, 0.5321], ["Ga", 0.0004, 0.8338, 0.5324], ["Ga", 0.0002, 0.3333, 0.5333], ["N", 0.0, 0.5, 0.5196], ["N", 0.1667, 0.8333, 0.5196], ["N", 0.0, 0.0, 0.5196], ["N", 0.1667, 0.3333, 0.5196], ["N", 0.3333, 0.6667, 0.5196], ["N", 0.3333, 0.1667, 0.5196], ["N", 0.5, 0.5, 0.5196], ["N", 0.6667, 0.8333, 0.5196], ["N", 0.5, 0.0, 0.5196], ["N", 0.6667, 0.3333, 0.5196], ["N", 0.8333, 0.6667, 0.5196], ["N", 0.8333, 0.1667, 0.5196], ["Ga", 0.0, 0.5, 0.4786], ["Ga", 0.1667, 0.8333, 0.4786], ["Ga", 0.0, 0.0, 0.4786], ["Ga", 0.1667, 0.3333, 0.4786], ["Ga", 0.3333, 0.6667, 0.4786], ["Ga", 0.3333, 0.1667, 0.4786], ["Ga", 0.5, 0.5, 0.4786], ["Ga", 0.6667, 0.8333, 0.4786], ["Ga", 0.5, 0.0, 0.4786], ["Ga", 0.6667, 0.3333, 0.4786], ["Ga", 0.8333, 0.6667, 0.4786], ["Ga", 0.8333, 0.1667, 0.4786], ["N", 0.1667, 0.6667, 0.4652], ["N", 0.3333, 1.0, 0.4652], ["N", 0.1667, 0.1667, 0.4652], ["N", 0.3333, 0.5, 0.4652], ["N", 0.5, 0.8333, 0.4652], ["N", 0.5, 0.3333, 0.4652], ["N", 0.6667, 0.6667, 0.4652], ["N", 0.8333, 1.0, 0.4652], ["N", 0.6667, 0.1667, 0.4652], ["N", 0.8333, 0.5, 0.4652], ["N", 0.0, 0.8333, 0.4652], ["N", 1.0, 0.3333, 0.4652], ["Ga", 0.1667, 0.6667, 0.4242], ["Ga", 0.3333, 1.0, 0.4242], ["Ga", 0.1667, 0.1667, 0.4242], ["Ga", 0.3333, 0.5, 0.4242], ["Ga", 0.5, 0.8333, 0.4242], ["Ga", 0.5, 0.3333, 0.4242], ["Ga", 0.6667, 0.6667, 0.4242], ["Ga", 0.8333, 1.0, 0.4242], ["Ga", 0.6667, 0.1667, 0.4242], ["Ga", 0.8333, 0.5, 0.4242], ["Ga", 0.0, 0.8333, 0.4242], ["Ga", 1.0, 0.3333, 0.4242], ["N", 0.0, 0.5, 0.4108], ["N", 0.1667, 0.8333, 0.4108], ["N", 0.0, 0.0, 0.4108], ["N", 0.1667, 0.3333, 0.4108], ["N", 0.3333, 0.6667, 0.4108], ["N", 0.3333, 0.1667, 0.4108], ["N", 0.5, 0.5, 0.4108], ["N", 0.6667, 0.8333, 0.4108], ["N", 0.5, 0.0, 0.4108], ["N", 0.6667, 0.3333, 0.4108], ["N", 0.8333, 0.6667, 0.4108], ["N", 0.8333, 0.1667, 0.4108], ["Ga", 0.0, 0.5, 0.3699], ["Ga", 0.1667, 0.8333, 0.3699], ["Ga", 0.0, 0.0, 0.3699], ["Ga", 0.1667, 0.3333, 0.3699], ["Ga", 0.3333, 0.6667, 0.3699], ["Ga", 0.3333, 0.1667, 0.3699], ["Ga", 0.5, 0.5, 0.3699], ["Ga", 0.6667, 0.8333, 0.3699], ["Ga", 0.5, 0.0, 0.3699], ["Ga", 0.6667, 0.3333, 0.3699], ["Ga", 0.8333, 0.6667, 0.3699], ["Ga", 0.8333, 0.1667, 0.3699], ["N", 0.1667, 0.6667, 0.3565], ["N", 0.3333, 1.0, 0.3565], ["N", 0.1667, 0.1667, 0.3565], ["N", 0.3333, 0.5, 0.3565], ["N", 0.5, 0.8333, 0.3565], ["N", 0.5, 0.3333, 0.3565], ["N", 0.6667, 0.6667, 0.3565], ["N", 0.8333, 1.0, 0.3565], ["N", 0.6667, 0.1667, 0.3565], ["N", 0.8333, 0.5, 0.3565], ["N", 0.0, 0.8333, 0.3565], ["N", 1.0, 0.3333, 0.3565], ["H", 0.3333, 1.0, 0.3351], ["H", 0.1667, 0.1667, 0.3351], ["H", 0.3333, 0.5, 0.3351], ["H", 0.5, 0.8333, 0.3351], ["H", 0.6667, 0.6667, 0.3351], ["H", 0.6667, 0.1667, 0.3351], ["H", 0.8333, 0.5, 0.3351], ["H", 0.0, 0.8333, 0.3351], ["H", 1.0, 0.3333, 0.3351], ["Ga", 0.9958, 0.4945, 0.9994], ["Ga", 0.1614, 0.8394, 0.002], ["Ga", 0.9978, 0.0021, 0.9998], ["Ga", 0.1705, 0.3441, 0.9974], ["Ga", 0.3357, 0.6798, 0.0017], ["Ga", 0.332, 0.1709, 0.0019], ["Ga", 0.5002, 0.5024, 0.9991], ["Ga", 0.6624, 0.8357, 0.9979], ["Ga", 0.4995, 0.009, 0.9991], ["Ga", 0.6687, 0.3333, 0.0018], ["Ga", 0.8294, 0.6652, 0.9997], ["Ga", 0.8318, 0.1656, 0.0012], ["N", 0.1605, 0.6672, 0.0126], ["N", 0.3308, 0.0022, 0.0141], ["N", 0.1641, 0.1732, 0.0124], ["N", 0.337, 0.5098, 0.0126], ["N", 0.5035, 0.844, 0.0139], ["N", 0.5014, 0.3366, 0.0139], ["N", 0.6646, 0.6708, 0.0125], ["N", 0.8301, 0.9975, 0.0129], ["N", 0.6662, 0.1676, 0.0146], ["N", 0.8353, 0.5021, 0.014], ["N", 0.9939, 0.8336, 0.0136], ["N", 0.0015, 0.332, 0.0137], ["Ga", 0.1652, 0.666, 0.0541], ["Ga", 0.334, 0.0003, 0.0547], ["Ga", 0.1657, 0.168, 0.0538], ["Ga", 0.334, 0.5008, 0.0538], ["Ga", 0.5017, 0.8356, 0.0543], ["Ga", 0.5007, 0.3343, 0.0545], ["Ga", 0.6663, 0.6676, 0.0536], ["Ga", 0.8323, 0.9989, 0.0539], ["Ga", 0.6664, 0.1664, 0.0548], ["Ga", 0.8342, 0.5006, 0.0544], ["Ga", 0.9986, 0.8331, 0.0545], ["Ga", 0.0008, 0.3331, 0.0542], ["N", 0.0, 0.5, 0.0678], ["N", 0.1667, 0.8333, 0.0678], ["N", 0.0, 0.0, 0.0678], ["N", 0.1667, 0.3333, 0.0678], ["N", 0.3333, 0.6667, 0.0678], ["N", 0.3333, 0.1667, 0.0678], ["N", 0.5, 0.5, 0.0678], ["N", 0.6667, 0.8333, 0.0678], ["N", 0.5, 0.0, 0.0678], ["N", 0.6667, 0.3333, 0.0678], ["N", 0.8333, 0.6667, 0.0678], ["N", 0.8333, 0.1667, 0.0678], ["Ga", 0.0, 0.5, 0.1087], ["Ga", 0.1667, 0.8333, 0.1087], ["Ga", 0.0, 0.0, 0.1087], ["Ga", 0.1667, 0.3333, 0.1087], ["Ga", 0.3333, 0.6667, 0.1087], ["Ga", 0.3333, 0.1667, 0.1087], ["Ga", 0.5, 0.5, 0.1087], ["Ga", 0.6667, 0.8333, 0.1087], ["Ga", 0.5, 0.0, 0.1087], ["Ga", 0.6667, 0.3333, 0.1087], ["Ga", 0.8333, 0.6667, 0.1087], ["Ga", 0.8333, 0.1667, 0.1087], ["N", 0.1667, 0.6667, 0.1221], ["N", 0.3333, 1.0, 0.1221], ["N", 0.1667, 0.1667, 0.1221], ["N", 0.3333, 0.5, 0.1221], ["N", 0.5, 0.8333, 0.1221], ["N", 0.5, 0.3333, 0.1221], ["N", 0.6667, 0.6667, 0.1221], ["N", 0.8333, 1.0, 0.1221], ["N", 0.6667, 0.1667, 0.1221], ["N", 0.8333, 0.5, 0.1221], ["N", 0.0, 0.8333, 0.1221], ["N", 1.0, 0.3333, 0.1221], ["Ga", 0.1667, 0.6667, 0.1631], ["Ga", 0.3333, 1.0, 0.1631], ["Ga", 0.1667, 0.1667, 0.1631], ["Ga", 0.3333, 0.5, 0.1631], ["Ga", 0.5, 0.8333, 0.1631], ["Ga", 0.5, 0.3333, 0.1631], ["Ga", 0.6667, 0.6667, 0.1631], ["Ga", 0.8333, 1.0, 0.1631], ["Ga", 0.6667, 0.1667, 0.1631], ["Ga", 0.8333, 0.5, 0.1631], ["Ga", 0.0, 0.8333, 0.1631], ["Ga", 1.0, 0.3333, 0.1631], ["N", 0.0, 0.5, 0.1765], ["N", 0.1667, 0.8333, 0.1765], ["N", 0.0, 0.0, 0.1765], ["N", 0.1667, 0.3333, 0.1765], ["N", 0.3333, 0.6667, 0.1765], ["N", 0.3333, 0.1667, 0.1765], ["N", 0.5, 0.5, 0.1765], ["N", 0.6667, 0.8333, 0.1765], ["N", 0.5, 0.0, 0.1765], ["N", 0.6667, 0.3333, 0.1765], ["N", 0.8333, 0.6667, 0.1765], ["N", 0.8333, 0.1667, 0.1765], ["Ga", 0.0, 0.5, 0.2175], ["Ga", 0.1667, 0.8333, 0.2175], ["Ga", 0.0, 0.0, 0.2175], ["Ga", 0.1667, 0.3333, 0.2175], ["Ga", 0.3333, 0.6667, 0.2175], ["Ga", 0.3333, 0.1667, 0.2175], ["Ga", 0.5, 0.5, 0.2175], ["Ga", 0.6667, 0.8333, 0.2175], ["Ga", 0.5, 0.0, 0.2175], ["Ga", 0.6667, 0.3333, 0.2175], ["Ga", 0.8333, 0.6667, 0.2175], ["Ga", 0.8333, 0.1667, 0.2175], ["N", 0.1667, 0.6667, 0.2309], ["N", 0.3333, 1.0, 0.2309], ["N", 0.1667, 0.1667, 0.2309], ["N", 0.3333, 0.5, 0.2309], ["N", 0.5, 0.8333, 0.2309], ["N", 0.5, 0.3333, 0.2309], ["N", 0.6667, 0.6667, 0.2309], ["N", 0.8333, 1.0, 0.2309], ["N", 0.6667, 0.1667, 0.2309], ["N", 0.8333, 0.5, 0.2309], ["N", 0.0, 0.8333, 0.2309], ["N", 1.0, 0.3333, 0.2309], ["H", 0.3333, 1.0, 0.2522], ["H", 0.1667, 0.1667, 0.2522], ["H", 0.3333, 0.5, 0.2522], ["H", 0.5, 0.8333, 0.2522], ["H", 0.6667, 0.6667, 0.2522], ["H", 0.6667, 0.1667, 0.2522], ["H", 0.8333, 0.5, 0.2522], ["H", 0.0, 0.8333, 0.2522], ["H", 1.0, 0.3333, 0.2522], ["O", 0.2179, 0.5616, 0.718], ["Si", 0.2667, 0.1333, 0.6859], ["Ta", 0.8089, 0.134, 0.6626], ["Si", 0.8661, 0.5966, 0.9019], ["O", 0.0399, 0.993, 0.8603], ["O", 0.1384, 0.2803, 0.6241], ["O", 0.1081, 0.1463, 0.8175], ["O", 0.8636, 0.412, 0.799], ["O", 0.1864, 0.7881, 0.7153], ["O", 0.5876, 0.9084, 0.8996], ["Ta", 0.7342, 0.5871, 0.7076], ["Ta", 0.3992, 0.1151, 0.9365], ["O", 0.7834, 0.1159, 0.7759], ["O", 0.3537, 0.8959, 0.9232], ["O", 0.2484, 0.1192, 0.7187], ["O", 0.8221, 0.0349, 0.8656], ["O", 0.3453, 0.6769, 0.8184], ["O", 0.3558, 0.6888, 0.6236], ["O", 0.7187, 0.2334, 0.6657], ["Si", 0.3527, 0.6611, 0.7368], ["O", 0.9886, 0.9791, 0.9616], ["O", 0.9898, 0.7466, 0.9129], ["O", 0.7162, 0.1782, 0.9087], ["O", 0.8046, 0.6313, 0.962], ["O", 0.3366, 0.4091, 0.8109], ["Ta", 0.6749, 0.0741, 0.8738], ["O", 0.1474, 0.9906, 0.671], ["O", 0.5617, 0.8722, 0.7794], ["O", 0.9028, 0.6194, 0.7252], ["O", 0.6258, 0.6833, 0.8115], ["O", 0.9283, 0.7046, 0.6708], ["Si", 0.6819, 0.6302, 0.8381], ["O", 0.3911, 0.1996, 0.6236], ["O", 0.5191, 0.4844, 0.9611], ["O", 0.901, 0.5684, 0.871], ["O", 0.2123, 0.9491, 0.759], ["O", 0.128, 0.646, 0.9369], ["O", 0.2122, 0.0411, 0.9165], ["Ta", 0.1832, 0.2644, 0.7871], ["O", 0.8653, 0.6616, 0.6232], ["O", 0.3124, 0.5035, 0.8592], ["O", 0.8059, 0.1091, 0.6249], ["O", 0.6795, 0.2496, 0.7586], ["O", 0.779, 0.7711, 0.8572], ["O", 0.2613, 0.4865, 0.66], ["O", 0.7139, 0.5868, 0.9073], ["Si", 0.1771, 0.1051, 0.8436], ["Si", 0.2397, 0.7959, 0.9467], ["O", 0.4755, 0.5289, 0.6258], ["O", 0.2081, 0.4055, 0.9603], ["Si", 0.4018, 0.601, 0.6436], ["O", 0.5231, 0.2867, 0.922], ["O", 0.9854, 0.5159, 0.6785], ["O", 0.6961, 0.4632, 0.6756], ["O", 0.9512, 0.4138, 0.7356], ["O", 0.7003, 0.344, 0.9632], ["O", 0.834, 0.4628, 0.9209], ["Ta", 0.0288, 0.8544, 0.6458], ["O", 0.5717, 0.9601, 0.8421], ["Ta", 0.1482, 0.4855, 0.9327], ["O", 0.4893, 0.7637, 0.7173], ["Ta", 0.8277, 0.2911, 0.9386], ["Ta", 0.479, 0.6958, 0.7941], ["O", 0.9891, 0.4372, 0.9625], ["Ta", 0.032, 0.9203, 0.929], ["O", 0.9604, 0.9491, 0.6245], ["O", 0.5966, 0.4894, 0.7299], ["O", 0.372, 0.6344, 0.9246], ["O", 0.3275, 0.2348, 0.7694], ["O", 0.3497, 0.776, 0.967], ["O", 0.5201, 0.05, 0.627], ["Ta", 0.4083, 0.9842, 0.8416], ["Si", 0.373, 0.4145, 0.8447], ["O", 0.5172, 0.7113, 0.665], ["Ta", 0.0503, 0.5817, 0.7139], ["Si", 0.1628, 0.3194, 0.6567], ["Ta", 0.2216, 0.6089, 0.8562], ["O", 0.4524, 0.9954, 0.7404], ["O", 0.6982, 0.9632, 0.6825], ["Ta", 0.8768, 0.3121, 0.7694], ["O", 0.766, 0.2697, 0.8525], ["O", 0.3293, 0.1767, 0.9638], ["Si", 0.2851, 0.8743, 0.742], ["O", 0.6771, 0.3702, 0.6251], ["O", 0.9541, 0.4691, 0.6246], ["O", 0.7657, 0.5536, 0.8269], ["O", 0.2648, 0.0321, 0.834], ["O", 0.0544, 0.5142, 0.8364], ["O", 0.4945, 0.094, 0.8721], ["O", 0.6191, 0.8268, 0.9595], ["Ta", 0.5313, 0.2024, 0.6455], ["O", 0.1569, 0.8381, 0.6241], ["O", 0.5395, 0.5009, 0.8514], ["Ta", 0.8539, 0.5199, 0.6499], ["Ta", 0.6605, 0.4782, 0.9416], ["O", 0.0015, 0.2464, 0.6704], ["Si", 0.2173, 0.0961, 0.7516], ["Ta", 0.8573, 0.4503, 0.8387], ["O", 0.4989, 0.062, 0.9618], ["Ta", 0.5833, 0.0628, 0.7714], ["O", 0.1595, 0.5529, 0.8916], ["O", 0.2905, 0.2557, 0.8572], ["O", 0.8039, 0.1519, 0.9634], ["O", 0.7161, 0.7498, 0.7001], ["O", 0.901, 0.9276, 0.9049], ["O", 0.1635, 0.8702, 0.9619], ["Si", 0.6021, 0.7956, 0.6924], ["O", 0.9947, 0.3235, 0.9182], ["O", 0.4207, 0.1563, 0.6782], ["O", 0.4839, 0.0591, 0.8029], ["O", 0.4013, 0.588, 0.7606], ["Si", 0.8793, 0.927, 0.871], ["O", 0.2982, 0.7472, 0.7569], ["O", 0.0652, 0.336, 0.7781], ["Ta", 0.4927, 0.8171, 0.9325], ["O", 0.2451, 0.2555, 0.6733], ["O", 0.284, 0.8057, 0.8565], ["O", 0.0806, 0.1056, 0.7605]]}, "structure_after_r2scan": {"lattice_angstrom": [[9.567, 5.524, 0.0], [-9.567, 5.524, 0.0], [0.0, 0.0, 47.773]], "sites_fractional": [["Ga", 0.9965, 0.4955, 0.5874], ["Ga", 0.1665, 0.8314, 0.5859], ["Ga", 0.9986, 0.9961, 0.5877], ["Ga", 0.1637, 0.3268, 0.588], ["Ga", 0.3303, 0.6634, 0.587], ["Ga", 0.3372, 0.169, 0.5871], ["Ga", 0.4926, 0.4987, 0.5893], ["Ga", 0.6674, 0.834, 0.5815], ["Ga", 0.5007, 0.0035, 0.5888], ["Ga", 0.6692, 0.3393, 0.5861], ["Ga", 0.8362, 0.6647, 0.5859], ["Ga", 0.8313, 0.163, 0.5879], ["N", 0.1642, 0.6632, 0.574], ["N", 0.3348, 0.9995, 0.5741], ["N", 0.1665, 0.1611, 0.5742], ["N", 0.3275, 0.4954, 0.5736], ["N", 0.5004, 0.8364, 0.5745], ["N", 0.5017, 0.3392, 0.5736], ["N", 0.6653, 0.6647, 0.5749], ["N", 0.835, 0.9997, 0.5731], ["N", 0.6675, 0.1686, 0.5744], ["N", 0.8341, 0.4997, 0.5722], ["N", 1.0, 0.8323, 0.5727], ["N", 0.9975, 0.3282, 0.5745], ["Ga", 0.1657, 0.6657, 0.5331], ["Ga", 0.3337, 0.0003, 0.5332], ["Ga", 0.1669, 0.166, 0.5334], ["Ga", 0.3322, 0.4986, 0.5332], ["Ga", 0.4986, 0.8342, 0.5327], ["Ga", 0.5003, 0.3346, 0.5331], ["Ga", 0.6661, 0.6644, 0.5329], ["Ga", 0.8354, 0.0016, 0.5322], ["Ga", 0.6669, 0.1671, 0.5334], ["Ga", 0.8337, 0.4997, 0.5323], ["Ga", 0.0003, 0.8336, 0.5326], ["Ga", 0.0, 0.3329, 0.5335], ["N", 0.0, 0.5, 0.5196], ["N", 0.1667, 0.8333, 0.5196], ["N", 0.0, 0.0, 0.5196], ["N", 0.1667, 0.3333, 0.5196], ["N", 0.3333, 0.6667, 0.5196], ["N", 0.3333, 0.1667, 0.5196], ["N", 0.5, 0.5, 0.5196], ["N", 0.6667, 0.8333, 0.5196], ["N", 0.5, 0.0, 0.5196], ["N", 0.6667, 0.3333, 0.5196], ["N", 0.8333, 0.6667, 0.5196], ["N", 0.8333, 0.1667, 0.5196], ["Ga", 0.0, 0.5, 0.4786], ["Ga", 0.1667, 0.8333, 0.4786], ["Ga", 0.0, 0.0, 0.4786], ["Ga", 0.1667, 0.3333, 0.4786], ["Ga", 0.3333, 0.6667, 0.4786], ["Ga", 0.3333, 0.1667, 0.4786], ["Ga", 0.5, 0.5, 0.4786], ["Ga", 0.6667, 0.8333, 0.4786], ["Ga", 0.5, 0.0, 0.4786], ["Ga", 0.6667, 0.3333, 0.4786], ["Ga", 0.8333, 0.6667, 0.4786], ["Ga", 0.8333, 0.1667, 0.4786], ["N", 0.1667, 0.6667, 0.4652], ["N", 0.3333, 1.0, 0.4652], ["N", 0.1667, 0.1667, 0.4652], ["N", 0.3333, 0.5, 0.4652], ["N", 0.5, 0.8333, 0.4652], ["N", 0.5, 0.3333, 0.4652], ["N", 0.6667, 0.6667, 0.4652], ["N", 0.8333, 1.0, 0.4652], ["N", 0.6667, 0.1667, 0.4652], ["N", 0.8333, 0.5, 0.4652], ["N", 0.0, 0.8333, 0.4652], ["N", 1.0, 0.3333, 0.4652], ["Ga", 0.1667, 0.6667, 0.4242], ["Ga", 0.3333, 1.0, 0.4242], ["Ga", 0.1667, 0.1667, 0.4242], ["Ga", 0.3333, 0.5, 0.4242], ["Ga", 0.5, 0.8333, 0.4242], ["Ga", 0.5, 0.3333, 0.4242], ["Ga", 0.6667, 0.6667, 0.4242], ["Ga", 0.8333, 1.0, 0.4242], ["Ga", 0.6667, 0.1667, 0.4242], ["Ga", 0.8333, 0.5, 0.4242], ["Ga", 0.0, 0.8333, 0.4242], ["Ga", 1.0, 0.3333, 0.4242], ["N", 0.0, 0.5, 0.4108], ["N", 0.1667, 0.8333, 0.4108], ["N", 0.0, 0.0, 0.4108], ["N", 0.1667, 0.3333, 0.4108], ["N", 0.3333, 0.6667, 0.4108], ["N", 0.3333, 0.1667, 0.4108], ["N", 0.5, 0.5, 0.4108], ["N", 0.6667, 0.8333, 0.4108], ["N", 0.5, 0.0, 0.4108], ["N", 0.6667, 0.3333, 0.4108], ["N", 0.8333, 0.6667, 0.4108], ["N", 0.8333, 0.1667, 0.4108], ["Ga", 0.0, 0.5, 0.3699], ["Ga", 0.1667, 0.8333, 0.3699], ["Ga", 0.0, 0.0, 0.3699], ["Ga", 0.1667, 0.3333, 0.3699], ["Ga", 0.3333, 0.6667, 0.3699], ["Ga", 0.3333, 0.1667, 0.3699], ["Ga", 0.5, 0.5, 0.3699], ["Ga", 0.6667, 0.8333, 0.3699], ["Ga", 0.5, 0.0, 0.3699], ["Ga", 0.6667, 0.3333, 0.3699], ["Ga", 0.8333, 0.6667, 0.3699], ["Ga", 0.8333, 0.1667, 0.3699], ["N", 0.1667, 0.6667, 0.3565], ["N", 0.3333, 1.0, 0.3565], ["N", 0.1667, 0.1667, 0.3565], ["N", 0.3333, 0.5, 0.3565], ["N", 0.5, 0.8333, 0.3565], ["N", 0.5, 0.3333, 0.3565], ["N", 0.6667, 0.6667, 0.3565], ["N", 0.8333, 1.0, 0.3565], ["N", 0.6667, 0.1667, 0.3565], ["N", 0.8333, 0.5, 0.3565], ["N", 0.0, 0.8333, 0.3565], ["N", 1.0, 0.3333, 0.3565], ["H", 0.3333, 1.0, 0.3351], ["H", 0.1667, 0.1667, 0.3351], ["H", 0.3333, 0.5, 0.3351], ["H", 0.5, 0.8333, 0.3351], ["H", 0.6667, 0.6667, 0.3351], ["H", 0.6667, 0.1667, 0.3351], ["H", 0.8333, 0.5, 0.3351], ["H", 0.0, 0.8333, 0.3351], ["H", 1.0, 0.3333, 0.3351], ["Ga", 0.9972, 0.4923, 0.9995], ["Ga", 0.163, 0.8369, 0.0017], ["Ga", 0.9988, 0.9997, 0.9996], ["Ga", 0.1717, 0.3417, 0.998], ["Ga", 0.337, 0.6778, 0.002], ["Ga", 0.3336, 0.1689, 0.0018], ["Ga", 0.5023, 0.5008, 0.999], ["Ga", 0.6636, 0.8341, 0.9984], ["Ga", 0.5009, 0.0069, 0.9993], ["Ga", 0.6701, 0.3319, 0.0018], ["Ga", 0.831, 0.6635, 0.9996], ["Ga", 0.833, 0.1643, 0.0018], ["N", 0.1619, 0.6656, 0.0127], ["N", 0.3317, 0.0002, 0.0141], ["N", 0.1654, 0.1708, 0.0124], ["N", 0.3388, 0.5083, 0.0126], ["N", 0.5044, 0.8424, 0.0141], ["N", 0.5026, 0.3349, 0.0139], ["N", 0.6663, 0.6692, 0.0127], ["N", 0.8319, 0.996, 0.0131], ["N", 0.6672, 0.1664, 0.0148], ["N", 0.8369, 0.5005, 0.014], ["N", 0.996, 0.8322, 0.0136], ["N", 0.0031, 0.3305, 0.0141], ["Ga", 0.1651, 0.6658, 0.0541], ["Ga", 0.334, 0.0001, 0.0546], ["Ga", 0.1658, 0.1676, 0.0537], ["Ga", 0.3343, 0.5007, 0.0538], ["Ga", 0.5018, 0.8356, 0.0544], ["Ga", 0.5008, 0.3341, 0.0545], ["Ga", 0.6665, 0.6673, 0.0536], ["Ga", 0.8327, 0.9987, 0.0539], ["Ga", 0.6663, 0.1663, 0.0548], ["Ga", 0.8344, 0.5004, 0.0544], ["Ga", 0.9988, 0.8329, 0.0543], ["Ga", 0.0009, 0.333, 0.0543], ["N", 0.0, 0.5, 0.0678], ["N", 0.1667, 0.8333, 0.0678], ["N", 0.0, 0.0, 0.0678], ["N", 0.1667, 0.3333, 0.0678], ["N", 0.3333, 0.6667, 0.0678], ["N", 0.3333, 0.1667, 0.0678], ["N", 0.5, 0.5, 0.0678], ["N", 0.6667, 0.8333, 0.0678], ["N", 0.5, 0.0, 0.0678], ["N", 0.6667, 0.3333, 0.0678], ["N", 0.8333, 0.6667, 0.0678], ["N", 0.8333, 0.1667, 0.0678], ["Ga", 0.0, 0.5, 0.1087], ["Ga", 0.1667, 0.8333, 0.1087], ["Ga", 0.0, 0.0, 0.1087], ["Ga", 0.1667, 0.3333, 0.1087], ["Ga", 0.3333, 0.6667, 0.1087], ["Ga", 0.3333, 0.1667, 0.1087], ["Ga", 0.5, 0.5, 0.1087], ["Ga", 0.6667, 0.8333, 0.1087], ["Ga", 0.5, 0.0, 0.1087], ["Ga", 0.6667, 0.3333, 0.1087], ["Ga", 0.8333, 0.6667, 0.1087], ["Ga", 0.8333, 0.1667, 0.1087], ["N", 0.1667, 0.6667, 0.1221], ["N", 0.3333, 1.0, 0.1221], ["N", 0.1667, 0.1667, 0.1221], ["N", 0.3333, 0.5, 0.1221], ["N", 0.5, 0.8333, 0.1221], ["N", 0.5, 0.3333, 0.1221], ["N", 0.6667, 0.6667, 0.1221], ["N", 0.8333, 1.0, 0.1221], ["N", 0.6667, 0.1667, 0.1221], ["N", 0.8333, 0.5, 0.1221], ["N", 0.0, 0.8333, 0.1221], ["N", 1.0, 0.3333, 0.1221], ["Ga", 0.1667, 0.6667, 0.1631], ["Ga", 0.3333, 1.0, 0.1631], ["Ga", 0.1667, 0.1667, 0.1631], ["Ga", 0.3333, 0.5, 0.1631], ["Ga", 0.5, 0.8333, 0.1631], ["Ga", 0.5, 0.3333, 0.1631], ["Ga", 0.6667, 0.6667, 0.1631], ["Ga", 0.8333, 1.0, 0.1631], ["Ga", 0.6667, 0.1667, 0.1631], ["Ga", 0.8333, 0.5, 0.1631], ["Ga", 0.0, 0.8333, 0.1631], ["Ga", 1.0, 0.3333, 0.1631], ["N", 0.0, 0.5, 0.1765], ["N", 0.1667, 0.8333, 0.1765], ["N", 0.0, 0.0, 0.1765], ["N", 0.1667, 0.3333, 0.1765], ["N", 0.3333, 0.6667, 0.1765], ["N", 0.3333, 0.1667, 0.1765], ["N", 0.5, 0.5, 0.1765], ["N", 0.6667, 0.8333, 0.1765], ["N", 0.5, 0.0, 0.1765], ["N", 0.6667, 0.3333, 0.1765], ["N", 0.8333, 0.6667, 0.1765], ["N", 0.8333, 0.1667, 0.1765], ["Ga", 0.0, 0.5, 0.2175], ["Ga", 0.1667, 0.8333, 0.2175], ["Ga", 0.0, 0.0, 0.2175], ["Ga", 0.1667, 0.3333, 0.2175], ["Ga", 0.3333, 0.6667, 0.2175], ["Ga", 0.3333, 0.1667, 0.2175], ["Ga", 0.5, 0.5, 0.2175], ["Ga", 0.6667, 0.8333, 0.2175], ["Ga", 0.5, 0.0, 0.2175], ["Ga", 0.6667, 0.3333, 0.2175], ["Ga", 0.8333, 0.6667, 0.2175], ["Ga", 0.8333, 0.1667, 0.2175], ["N", 0.1667, 0.6667, 0.2309], ["N", 0.3333, 1.0, 0.2309], ["N", 0.1667, 0.1667, 0.2309], ["N", 0.3333, 0.5, 0.2309], ["N", 0.5, 0.8333, 0.2309], ["N", 0.5, 0.3333, 0.2309], ["N", 0.6667, 0.6667, 0.2309], ["N", 0.8333, 1.0, 0.2309], ["N", 0.6667, 0.1667, 0.2309], ["N", 0.8333, 0.5, 0.2309], ["N", 0.0, 0.8333, 0.2309], ["N", 1.0, 0.3333, 0.2309], ["H", 0.3333, 1.0, 0.2522], ["H", 0.1667, 0.1667, 0.2522], ["H", 0.3333, 0.5, 0.2522], ["H", 0.5, 0.8333, 0.2522], ["H", 0.6667, 0.6667, 0.2522], ["H", 0.6667, 0.1667, 0.2522], ["H", 0.8333, 0.5, 0.2522], ["H", 0.0, 0.8333, 0.2522], ["H", 1.0, 0.3333, 0.2522], ["O", 0.21, 0.544, 0.7177], ["Si", 0.261, 0.1196, 0.6858], ["Ta", 0.8008, 0.1158, 0.6627], ["Si", 0.8738, 0.59, 0.9018], ["O", 0.0529, 0.9969, 0.8598], ["O", 0.1321, 0.2713, 0.6242], ["O", 0.1296, 0.1487, 0.8167], ["O", 0.8593, 0.3822, 0.8001], ["O", 0.1788, 0.7704, 0.7156], ["O", 0.5943, 0.901, 0.8998], ["Ta", 0.728, 0.5687, 0.7078], ["Ta", 0.4031, 0.1097, 0.9362], ["O", 0.7832, 0.0916, 0.7758], ["O", 0.3577, 0.8898, 0.9233], ["O", 0.2483, 0.1059, 0.7187], ["O", 0.8301, 0.0301, 0.8658], ["O", 0.3594, 0.6637, 0.82], ["O", 0.3459, 0.6746, 0.6242], ["O", 0.7101, 0.2139, 0.6666], ["Si", 0.3437, 0.6403, 0.7369], ["O", 0.9907, 0.9725, 0.9615], ["O", 0.9957, 0.7401, 0.9131], ["O", 0.7151, 0.1684, 0.9096], ["O", 0.8091, 0.6283, 0.9621], ["O", 0.3578, 0.4127, 0.8097], ["Ta", 0.6801, 0.0652, 0.8741], ["O", 0.1394, 0.9757, 0.6718], ["O", 0.556, 0.842, 0.7783], ["O", 0.8967, 0.6037, 0.7258], ["O", 0.638, 0.6723, 0.8097], ["O", 0.9276, 0.6912, 0.6714], ["Si", 0.6953, 0.626, 0.837], ["O", 0.3903, 0.1953, 0.6239], ["O", 0.5253, 0.481, 0.9614], ["O", 0.9109, 0.558, 0.8715], ["O", 0.2126, 0.9349, 0.7592], ["O", 0.1321, 0.638, 0.9363], ["O", 0.2161, 0.0349, 0.9165], ["Ta", 0.1974, 0.2625, 0.7857], ["O", 0.8589, 0.6562, 0.6239], ["O", 0.3092, 0.4771, 0.8595], ["O", 0.7981, 0.0965, 0.6247], ["O", 0.6786, 0.2241, 0.7582], ["O", 0.7935, 0.7685, 0.8558], ["O", 0.254, 0.4726, 0.661], ["O", 0.7217, 0.5811, 0.9068], ["Si", 0.1925, 0.0983, 0.8423], ["Si", 0.2418, 0.7883, 0.9462], ["O", 0.4673, 0.5157, 0.6263], ["O", 0.2118, 0.398, 0.9608], ["Si", 0.3928, 0.587, 0.644], ["O", 0.5271, 0.2831, 0.9225], ["O", 0.9714, 0.4925, 0.6791], ["O", 0.6889, 0.4472, 0.6752], ["O", 0.9485, 0.3995, 0.7366], ["O", 0.7043, 0.3409, 0.9635], ["O", 0.84, 0.4583, 0.9217], ["Ta", 0.0227, 0.843, 0.6457], ["O", 0.5806, 0.9496, 0.8426], ["Ta", 0.1515, 0.4769, 0.9331], ["O", 0.4829, 0.7446, 0.7181], ["Ta", 0.8296, 0.2839, 0.9386], ["Ta", 0.4786, 0.6665, 0.7937], ["O", 0.9938, 0.4331, 0.9628], ["Ta", 0.0361, 0.914, 0.9289], ["O", 0.9582, 0.9434, 0.625], ["O", 0.593, 0.4705, 0.7305], ["O", 0.3768, 0.6282, 0.9253], ["O", 0.3362, 0.221, 0.7693], ["O", 0.3501, 0.7688, 0.9671], ["O", 0.5144, 0.0404, 0.6271], ["Ta", 0.4125, 0.965, 0.8416], ["Si", 0.3876, 0.4078, 0.8437], ["O", 0.5082, 0.6966, 0.6655], ["Ta", 0.042, 0.5641, 0.7141], ["Si", 0.1547, 0.3059, 0.6571], ["Ta", 0.2274, 0.5914, 0.8563], ["O", 0.448, 0.9723, 0.74], ["O", 0.6927, 0.9457, 0.6833], ["Ta", 0.8747, 0.2883, 0.7697], ["O", 0.7715, 0.2608, 0.8545], ["O", 0.332, 0.1689, 0.9638], ["Si", 0.2803, 0.8556, 0.742], ["O", 0.6774, 0.3605, 0.6253], ["O", 0.9558, 0.4684, 0.6245], ["O", 0.7765, 0.5448, 0.8271], ["O", 0.2682, 0.0124, 0.8335], ["O", 0.0601, 0.5005, 0.8363], ["O", 0.4958, 0.0779, 0.872], ["O", 0.6204, 0.8234, 0.9603], ["Ta", 0.5288, 0.194, 0.6458], ["O", 0.1537, 0.8316, 0.6243], ["O", 0.5521, 0.503, 0.8516], ["Ta", 0.8512, 0.5104, 0.6501], ["Ta", 0.6655, 0.4744, 0.9414], ["O", 0.9932, 0.2306, 0.6707], ["Si", 0.2223, 0.0839, 0.7517], ["Ta", 0.8637, 0.4382, 0.8391], ["O", 0.5009, 0.0559, 0.9619], ["Ta", 0.5819, 0.0356, 0.7706], ["O", 0.1657, 0.5382, 0.8918], ["O", 0.3158, 0.247, 0.855], ["O", 0.8067, 0.1481, 0.9642], ["O", 0.706, 0.7286, 0.7005], ["O", 0.908, 0.9207, 0.9039], ["O", 0.164, 0.8609, 0.9616], ["Si", 0.5945, 0.778, 0.6928], ["O", 0.9965, 0.3135, 0.919], ["O", 0.4153, 0.1445, 0.678], ["O", 0.4862, 0.0345, 0.8022], ["O", 0.3852, 0.5587, 0.7603], ["Si", 0.8909, 0.9245, 0.8699], ["O", 0.2887, 0.7262, 0.7572], ["O", 0.0667, 0.3212, 0.7785], ["Ta", 0.4963, 0.8116, 0.9327], ["O", 0.2362, 0.2407, 0.6737], ["O", 0.2921, 0.789, 0.8578], ["O", 0.0893, 0.1, 0.7608]]}, "definitions": "The barrier for holes is the channel's valence edge less the insulator's, and that for electrons is the insulator's conduction edge less the channel's. By our own rule, the glass's valence edge passes over one filled level for every 20 anions, which in oxides usually puts it 0.2 to 0.7 eV under the highest, and with nitrogen can put it further. Its conduction edge passes over up to as many empty levels that are spread over fewer than ten atoms.", "run_times": ["r²SCAN and HSE06 on the channel's crystal (4 atoms): 11 s on 16 vCPUs (Intel Xeon).", "melt, quench and vibrations of the glass with PET-MAD, 6 runs (99 atoms): 1,942 to 2,043 s each on 4 vCPUs (AMD EPYC).", "r²SCAN relaxation of the glass in the DFT code, 6 runs (99 atoms): 217 to 488 s each on 16 vCPUs (AMD EPYC, Intel Xeon).", "levels of the glass in the DFT code, once with HSE06 and twice with dielectric-dependent PBE0, 6 runs (99 atoms): 219 to 528 s each on 16 vCPUs (AMD EPYC, Intel Xeon).", "melt and quench of the insulator on the channel with PET-MAD, 10 runs (286 atoms): 1,138 to 2,515 s each on 16 vCPUs (AMD EPYC).", "r²SCAN relaxation of the stack in the DFT code, 10 runs (376 atoms): 406 to 1,459 s each on 16 vCPUs (AMD EPYC, Intel Xeon)."]}